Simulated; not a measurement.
{"formula": "BiInTe", "space_group": "Pnma", "property": "Raman spectrum", "method": {"name": "harmonic modes at Γ, from force constants by displacements in r²SCAN+rVV10, and Born charges and Raman tensors by perturbation theory in r²SCAN, with Placzek's formula for a powder's areas at 532 nm and 300 K, off resonance", "program": "The DFT code, with our own scripts for the modes, their symmetries and their areas", "known_error": "In our tests on 40 insulators, half of 110 measured Raman lines were met within 1.4%, and nine in ten within 7%; the line of largest area was the one that is measured strongest in 8 of 10 crystals (whose spectra we took from memory), and no efficiency was set against a measured one."}, "notes": ["Strongest means of largest area. Widths aren't calculated, and a narrow line may stand taller.", "Only a few kinds of bond are examined in naming a mode's motion, so it may also stretch others.", "The vibrations are calculated without spin–orbit coupling, which can shift them with such heavy atoms.", "The remaining notes are on the crystal's structure and ground state.", "The ground state's two gaps alone don't show whether spin–orbit coupling has inverted the bands.", "Without spin–orbit coupling, the gap in r²SCAN+rVV10 of a compound of Pb, Bi or Po can be far wider than the real one, as it is in PbTe and Bi₂Te₃.", "With spin–orbit coupling a gap in r²SCAN+rVV10 is usually too narrow, unless the bands are inverted, so it needn't be nearer the real one than the gap without."], "caution": "Some of these results are doubtful; see the notes after them.", "structure": {"cell": {"a": 17.417, "b": 4.414, "c": 5.393}, "sites": [["Bi", "4c", 0.0322, 0.25, 0.1655], ["In", "4c", 0.1699, 0.25, 0.8651], ["Te", "4c", 0.3261, 0.25, 0.0216]], "relaxed_in": "r²SCAN+rVV10", "starting_structure": "a calculated one from the Open Quantum Materials Database"}, "values": {"lines_allowed_by_symmetry": 18, "strongest_line_cm-1": 91, "strongest_line_percent_of_area": 51, "strongest_line_efficiency_1e-9_per_cm_per_sr": 95000, "total_efficiency_1e-9_per_cm_per_sr": 190000, "lines": [{"frequency_cm-1": 27, "symmetry": "Ag", "area_percent_of_strongest": null, "kinetic_energy_and_motion": "In 43%, Te 42%, Bi 15%"}, {"frequency_cm-1": 31, "symmetry": "B3g", "area_percent_of_strongest": null, "kinetic_energy_and_motion": "In 50%, Te 50%"}, {"frequency_cm-1": 48, "symmetry": "B2g", "area_percent_of_strongest": null, "kinetic_energy_and_motion": "Te 44%, In 32%, Bi 24%"}, {"frequency_cm-1": 49, "symmetry": "B1g", "area_percent_of_strongest": null, "kinetic_energy_and_motion": "In 60%, Te 40%"}, {"frequency_cm-1": 56, "symmetry": "B2g", "area_percent_of_strongest": 10, "kinetic_energy_and_motion": "Te 39%, In 38%, Bi 23%"}, {"frequency_cm-1": 65, "symmetry": "Ag", "area_percent_of_strongest": 4, "kinetic_energy_and_motion": "In 43%, Te 32%, Bi 24%"}, {"frequency_cm-1": 91, "symmetry": "Ag", "area_percent_of_strongest": 100, "kinetic_energy_and_motion": "Te 57%, Bi 42%"}, {"frequency_cm-1": 107, "symmetry": "B3g", "area_percent_of_strongest": 26, "kinetic_energy_and_motion": "Bi 99%"}, {"frequency_cm-1": 107, "symmetry": "B1g", "area_percent_of_strongest": 15, "kinetic_energy_and_motion": "Bi 99%"}, {"frequency_cm-1": 109, "symmetry": "B2g", "area_percent_of_strongest": 5, "kinetic_energy_and_motion": "Bi 49%, Te 48%"}, {"frequency_cm-1": 124, "symmetry": "Ag", "area_percent_of_strongest": 19, "kinetic_energy_and_motion": "Bi 97%"}, {"frequency_cm-1": 126, "symmetry": "B2g", "area_percent_of_strongest": 1, "kinetic_energy_and_motion": "Bi 89%"}, {"frequency_cm-1": 132, "symmetry": "B3g", "area_percent_of_strongest": 5, "kinetic_energy_and_motion": "Te 50%, In 49%; stretches In–Te"}, {"frequency_cm-1": 138, "symmetry": "B1g", "area_percent_of_strongest": 4, "kinetic_energy_and_motion": "Te 60%, In 39%; stretches In–Te"}, {"frequency_cm-1": 144, "symmetry": "Ag", "area_percent_of_strongest": 2, "kinetic_energy_and_motion": "Te 54%, In 44%; stretches In–Te"}, {"frequency_cm-1": 151, "symmetry": "B2g", "area_percent_of_strongest": 3, "kinetic_energy_and_motion": "In 60%, Te 34%; stretches In–Te"}, {"frequency_cm-1": 167, "symmetry": "Ag", "area_percent_of_strongest": "<1", "kinetic_energy_and_motion": "In 67%, Bi 19%; stretches In–Bi and In–Te"}, {"frequency_cm-1": 178, "symmetry": "B2g", "area_percent_of_strongest": "<1", "kinetic_energy_and_motion": "In 65%, Te 25%; stretches In–Te and In–Bi"}], "optical_modes_by_where_symmetry_allows_them": {"Raman": "6Ag + 3B1g + 6B2g + 3B3g", "infrared": "5B1u + 2B2u + 5B3u", "neither Raman nor infrared": "3Au"}, "mean_electronic_permittivity": 14.46}, "ground_state": {"method": "r²SCAN+rVV10", "program": "dft", "energy_above_hull_meV_per_atom": 0, "magnetic_order": "none"}, "notes_on_the_results": {"notes": ["Its lines under 50 cm⁻¹ aren't counted among the strongest, in the shares or in the efficiencies. They lie close to the laser's own line, and their areas go nearly as the inverse square of an unsure frequency. As calculated, and in percent of the strongest line above 50 cm⁻¹, those areas are 14 at 27, 11 at 31, under 1 at 48 and 3 at 49 cm⁻¹.", "In the vibration at 91 cm⁻¹, with the largest move of an atom taken as 0.1 Å, the first-order changes of length include +0.04 to +0.05 Å for In–Te (2.85 to 2.88 Å long) and +0.06 Å for In–Bi (2.89 Å long).", "With a least direct gap of only 0.79 eV in r²SCAN+rVV10, the Raman strengths are rough, and in our test a gap of 1.2 eV gave ZnO the wrong strongest line. They grow fast as a gap narrows, so any error in the gap shows in them, and a laser of 2.33 eV that is near the real gap, or above it, gives other strengths, by resonance.", "A separate calculation of its harmonic spectrum, by frozen waves, found no imaginary mode at its own wavevectors."]}, "run_times": {"this_property": ["r²SCAN+rVV10 finite-difference Γ-point phonons with their ground state (12 atoms, 112 k-points): 2.3 min on 16 vCPUs (AMD EPYC).", "r²SCAN DFPT permittivity and Born charges with their ground state (12 atoms, 112 k-points, further k-points of its own for the field's response): 1.8 min on 16 vCPUs (AMD EPYC).", "r²SCAN DFPT Raman tensors and χ⁽²⁾ with their ground state (12 atoms, 50 k-points, 672-point k-mesh for the density and further k-points of its own for the field's response): 16 min on 16 vCPUs (AMD EPYC).", "Together these used 5.3 vCPU-hours."]}}